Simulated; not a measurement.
{"subject": "A step of wet etching: the Si–O bond of Si(OH)₃–OSi(OH)₂F, attacked in water by H₃PO₄, with 3 further water molecules", "context": "The cluster is a free molecule that stands for one site of SiO₂, with no lattice to hold it. The etchant is met in hot phosphoric acid. Clusters and etchants are crossed systematically, so this needn't be a workable etch, and one step's rate isn't a film's etch rate.", "cluster_smiles": "O[Si](O)(F)[O:2][Si:1](O)(O)O", "etchant_smiles": "[OH:3]P(O)(O)=O", "numbered_atoms": "1 is the centre, 2 leaves it, and 3 or an atom like it attacks. Protons on N, O, S and halogens are free to move, so the names are of the starting forms.", "total_charge": 0, "method": {"search": "A learned potential (OrbMol-v2), with a correction for the solvent that we fitted to DFT, searched at random for the complexes, intermediates and saddles, with protons passing directly or by way of the other molecules. It kept only paths on which the named etchant breaks the named bond, though a water may bind the centre too, and which leave the cluster's other bonds whole. So an attack by another of the molecules, on another bond or on a capping group may be faster. Most of that search ran on a quicker network that we taught to copy the potential, which then refined the lowest. All structures are closed shells, so no path by way of radicals, or of the solid's own electrons and holes, was searched.", "structures_and_vibrations": "B3LYP-D4 in PySCF, in a C-PCM continuum of water with SMD's radii (but at least 2 Å for metals), then converged the lowest candidates, followed each saddle downhill to both its ends by relaxations in short steps, and gave the vibrations, by differences of its forces. Its basis is def2-SVP on H to F, and def2-TZVP on heavier atoms without the main groups' f functions, with diffuse functions on N, chalcogens and halogens. Every structure, vibration and energy here is from DFT or beyond. ", "energies": "Final energies are single points by PySCF, in the def2-TZVPD basis with density fitting, in SMD's continuum of water at 25 °C, with SMD18's radii for Br and I and at least 2 Å for each metal. Elements past Kr have def2's scalar-relativistic core potentials, and there is no other relativity, no spin–orbit coupling and no counterpoise correction. The second continuum is C-PCM, with 1.2 times the van der Waals radii (1.32 Å for H, and at least 2.4 Å for metals) and no surface tensions. The values in a vacuum are on the same structures. There most ions with two or more negative charges don't bind their last electrons, which only the basis holds in. CCSD(T) is a composite estimate of its basis limit in a vacuum, with ωB97M-V's solvation energy added: Hartree–Fock in quadruple zeta, MP2's correlation extrapolated from triple and quadruple zeta (both by PySCF), and Psi4's DLPNO-CCSD(T) less its local MP2 in triple zeta, with its normal cut-offs, but for a tight one on pairs and looser ones on triples. The bases are jun-cc-pV(n+d)Z for H, B to F and Al to Cl, cc-pwCVnZ for the d block, and aug-cc-pwCVnZ less its highest diffuse shell for the heavier p block, with core potentials from Cu on. The d block's outer cores and the heavier p block's d shells are correlated, and other cores are frozen. On 14 small reactions of ours, the local approximation was 0.014 eV (0.6% of their mean size) from canonical CCSD(T) on average, and at most 0.04 eV (3%), and bound every complex a little too weakly.", "charges_and_bond_orders": "Charges, Wiberg's bond orders (both in intrinsic atomic orbitals) and frontier levels are ωB97M-V's in SMD. Atoms are numbered by their lines in that point's own structure, and angles are in degrees.", "free_energies": "A free energy adds to each method's energy the zero-point and thermal terms of a rigid rotor and harmonic oscillator, with Grimme's free-rotor entropy for soft modes, at 1 mol/L. Each state is the lowest arrangement that was found for it, with no symmetry number or entropy of conformers, so values are for one bond. Changes of conformer and of hydrogen bonds, the moves of protons away from an intermediate's centre or within the reactants' and products' complexes, and a metal's uptake of water are all taken to be fast.", "barriers_and_rates": "The barrier is the largest rise in free energy along the path, from the separate reactants, their complex, or any intermediate that is reached before that rise's top. B3LYP-D4, with estimated thermal terms, judges which minima off the path are so reached. But where such a minimum seemed deep enough to raise the barrier, and its way in lay within about 30 kJ/mol of that top, ωB97M-V at 25 °C settles it for all methods. Every method's barrier is along the path that is lowest by ωB97M-V, which needn't be its own lowest. Rates are Eyring's, with no tunnelling or recrossing. The continuum is that of pure water at 25 °C at every temperature, which is a rough stand-in for a hot or concentrated bath, and its own entropy is counted in the energy. Bringing molecules together costs a gas's entropy here, so a barrier from the separate reactants probably grows too fast with temperature, by roughly 15 kJ/mol in 100 K, and these rates give no reliable activation energy."}, "known_errors": "These calculations missed their check against measurements, in every method. On 31 measured rates of molecules in water, ωB97M-V's barriers are 13 kJ/mol (17%) off on average, which is over a hundredfold in rate. It orders 49 of 53 clearly different pairs of molecules' rates rightly, but its differences are about as far off as the measured ones are large. Against 19 etch rates of Si, Ge and their compounds, each taken as one site's barrier, it's 27 kJ/mol (30%) off, and orders only 16 of 21 clear pairs rightly, so it doesn't predict selectivities. Its 22 activation energies are 30 kJ/mol (51%) too low on average. No molecule tested an oxidation, fluoride's attack on Si, or any bond of Si or Ge but Si–O, and nothing tested HfO₂, ZrO₂, a low-k film or any III–V compound but AlN. For Si–O bonds, ωB97M-V's barriers are 13 kJ/mol (19%) too high on average for four methylsiloxanes with H₃O⁺ and OH⁻, but 30 (30%) too low against six etch rates of silica. In our own tests, three new searches in place of the one, with an earlier and less thorough way of following them up, moved 102 barriers by 4 kJ/mol (6%) on average, 13 of them by over 10, and by at most 26. Converging and vibrating the structures again in a triple-zeta basis on every atom moved 21 smaller cases' barriers by 1.2 kJ/mol (1.4%) on average, and by at most 4. The forces leave out the grid's response. Adding it, on a finer grid, moved 34 structures' free energies by 0.3 kJ/mol on average (0.4% of a typical barrier), and by at most 3.", "separate_reactants": {"about": "The zero of every level is the cluster alone at 1 mol/L, and the etchant together with its waters at 1 mol/L, each in the continuum.", "cluster": {"centre": "Si2", "centre's_charge": 1.98, "centre's_neighbours": [{"atoms": "Si2–O5", "group": "O(Si), which leaves", "length_ang": 1.629, "bond_order": 0.68, "charge": -1.03, "hydrogen_bonds_accepted": 0}, {"atoms": "Si2–O1", "group": "OH", "length_ang": 1.629, "bond_order": 0.76, "charge": -0.91, "hydrogen_bonds_accepted": 0, "angle_from_the_leaving_atom": 112}, {"atoms": "Si2–O3", "group": "OH", "length_ang": 1.634, "bond_order": 0.76, "charge": -0.91, "hydrogen_bonds_accepted": 0, "angle_from_the_leaving_atom": 104}, {"atoms": "Si2–O4", "group": "OH", "length_ang": 1.628, "bond_order": 0.76, "charge": -0.91, "hydrogen_bonds_accepted": 0, "angle_from_the_leaving_atom": 111}], "highest_filled_eV": -11.588, "lowest_empty_eV": 0.46, "imaginary_modes_counted_as_real_per_cm": ["20i"]}, "etchant_with_its_waters": {"molecules": "H₃PO₄ + 3 H₂O", "highest_filled_eV": -11.023, "imaginary_modes_counted_as_real_per_cm": ["14i"]}}, "mechanism": "associative: the centre takes a new group, and the bond breaks afterwards", "lowest_path_found": [{"point": "the reactants' complex", "molecules": "Si₂H₅O₆F + H₃PO₄ + 3 H₂O", "free_energy_at_25_C_kJ_per_mol": {"ωB97M-V": 6.3, "PBE0-D3(BJ)": -5.5, "r²SCAN-D4": -6.7, "LC-ωPBE-D3(BJ)": 6.7, "ωB97M-V in C-PCM": 3.5}, "energy_without_thermal_terms_by_ωB97M-V_kJ_per_mol": -71.8, "centre": "Si6", "centre's_charge": 1.96, "centre's_neighbours": [{"atoms": "Si6–O5", "group": "O(Si), which leaves", "length_ang": 1.632, "bond_order": 0.69, "charge": -1.03, "hydrogen_bonds_accepted": 0}, {"atoms": "Si6–O7", "group": "OH", "length_ang": 1.64, "bond_order": 0.73, "charge": -0.91, "hydrogen_bonds_accepted": 1, "angle_from_the_leaving_atom": 110}, {"atoms": "Si6–O8", "group": "OH", "length_ang": 1.63, "bond_order": 0.76, "charge": -0.91, "hydrogen_bonds_accepted": 0, "angle_from_the_leaving_atom": 106}, {"atoms": "Si6–O9", "group": "OH", "length_ang": 1.623, "bond_order": 0.79, "charge": -0.93, "hydrogen_bonds_accepted": 0, "angle_from_the_leaving_atom": 110}]}, {"point": "saddle 1", "what": "Between the two ends of its descents, Si6–O14 forms, H30 moves from O15 to O17 and H31 moves from O17 to O7.", "unstable_mode_per_cm": "136i", "that_mode_mostly_changes": ["Si6–O14"], "free_energy_at_25_C_kJ_per_mol": {"ωB97M-V": 65.1, "PBE0-D3(BJ)": 57.9, "r²SCAN-D4": 52.2, "LC-ωPBE-D3(BJ)": 63.1, "ωB97M-V in C-PCM": 69.9}, "energy_without_thermal_terms_by_ωB97M-V_kJ_per_mol": -20.5, "centre": "Si6", "centre's_charge": 1.91, "centre's_neighbours": [{"atoms": "Si6–O5", "group": "O(Si), which leaves", "length_ang": 1.635, "bond_order": 0.69, "charge": -1.02, "hydrogen_bonds_accepted": 0}, {"atoms": "Si6–O7", "group": "OH", "length_ang": 1.712, "bond_order": 0.6, "charge": -0.85, "hydrogen_bonds_accepted": 1, "angle_from_the_leaving_atom": 95}, {"atoms": "Si6–O8", "group": "OH", "length_ang": 1.659, "bond_order": 0.7, "charge": -0.87, "hydrogen_bonds_accepted": 1, "angle_from_the_leaving_atom": 116}, {"atoms": "Si6–O9", "group": "OH", "length_ang": 1.641, "bond_order": 0.76, "charge": -0.9, "hydrogen_bonds_accepted": 0, "angle_from_the_leaving_atom": 121}, {"atoms": "Si6–O14", "group": "O(P)", "length_ang": 2.205, "bond_order": 0.25, "charge": -1.0, "hydrogen_bonds_accepted": 1, "angle_from_the_leaving_atom": 85}], "other_changing_bonds": [{"atoms": "O7–H31", "length_ang": 1.482, "bond_order": 0.21}, {"atoms": "O15–H30", "length_ang": 1.44, "bond_order": 0.24}, {"atoms": "O17–H30", "length_ang": 1.061, "bond_order": 0.59}, {"atoms": "O17–H31", "length_ang": 1.044, "bond_order": 0.62}]}, {"point": "intermediate 1", "what": "an adduct", "molecules": "Si₂H₈PO₁₀F + 3 H₂O", "free_energy_at_25_C_kJ_per_mol": {"ωB97M-V": 34.1, "PBE0-D3(BJ)": 31.6, "r²SCAN-D4": 28.2, "LC-ωPBE-D3(BJ)": 32.8, "ωB97M-V in C-PCM": 28.4}, "energy_without_thermal_terms_by_ωB97M-V_kJ_per_mol": -47.3, "centre": "Si6", "centre's_charge": 1.9, "centre's_neighbours": [{"atoms": "Si6–O5", "group": "O(Si), which leaves", "length_ang": 1.644, "bond_order": 0.67, "charge": -1.02, "hydrogen_bonds_accepted": 0}, {"atoms": "Si6–O7", "group": "OH₂", "length_ang": 1.941, "bond_order": 0.37, "charge": -0.7, "hydrogen_bonds_accepted": 0, "angle_from_the_leaving_atom": 86}, {"atoms": "Si6–O8", "group": "OH", "length_ang": 1.665, "bond_order": 0.7, "charge": -0.88, "hydrogen_bonds_accepted": 1, "angle_from_the_leaving_atom": 118}, {"atoms": "Si6–O9", "group": "OH", "length_ang": 1.646, "bond_order": 0.75, "charge": -0.91, "hydrogen_bonds_accepted": 0, "angle_from_the_leaving_atom": 119}, {"atoms": "Si6–O14", "group": "O(P)", "length_ang": 1.769, "bond_order": 0.52, "charge": -0.98, "hydrogen_bonds_accepted": 0, "angle_from_the_leaving_atom": 95}]}, {"point": "saddle 2", "what": "Between the two ends of its descents, H29 moves from O9 to O16.", "unstable_mode_per_cm": "474i", "that_mode_mostly_changes": ["O9–H29", "O16–H29"], "free_energy_at_25_C_kJ_per_mol": {"ωB97M-V": 54.1, "PBE0-D3(BJ)": 45.0, "r²SCAN-D4": 40.8, "LC-ωPBE-D3(BJ)": 49.1, "ωB97M-V in C-PCM": 49.6}, "energy_without_thermal_terms_by_ωB97M-V_kJ_per_mol": -25.4, "note": "By ωB97M-V, with the thermal terms, it lies under a neighbouring minimum, and so is no barrier from that side.", "centre": "Si6", "centre's_charge": 1.89, "centre's_neighbours": [{"atoms": "Si6–O5", "group": "O(Si), which leaves", "length_ang": 1.659, "bond_order": 0.64, "charge": -1.02, "hydrogen_bonds_accepted": 0}, {"atoms": "Si6–O7", "group": "OH", "length_ang": 1.68, "bond_order": 0.68, "charge": -0.87, "hydrogen_bonds_accepted": 1, "angle_from_the_leaving_atom": 117}, {"atoms": "Si6–O8", "group": "OH", "length_ang": 1.655, "bond_order": 0.74, "charge": -0.91, "hydrogen_bonds_accepted": 0, "angle_from_the_leaving_atom": 120}, {"atoms": "Si6–O9", "group": "OH", "length_ang": 1.8, "bond_order": 0.49, "charge": -0.79, "hydrogen_bonds_accepted": 1, "angle_from_the_leaving_atom": 89}, {"atoms": "Si6–O14", "group": "O(P)", "length_ang": 1.829, "bond_order": 0.47, "charge": -0.98, "hydrogen_bonds_accepted": 0, "angle_from_the_leaving_atom": 91}], "other_changing_bonds": [{"atoms": "O9–H29", "length_ang": 1.25, "bond_order": 0.38}, {"atoms": "O16–H29", "length_ang": 1.17, "bond_order": 0.46}]}, {"point": "intermediate 2", "what": "an adduct", "molecules": "Si₂H₇PO₁₀F⁻ + H₃O⁺ + 2 H₂O", "free_energy_at_25_C_kJ_per_mol": {"ωB97M-V": 55.2, "PBE0-D3(BJ)": 48.2, "r²SCAN-D4": 43.7, "LC-ωPBE-D3(BJ)": 53.5, "ωB97M-V in C-PCM": 52.2}, "energy_without_thermal_terms_by_ωB97M-V_kJ_per_mol": -33.2, "centre": "Si6", "centre's_charge": 1.89, "centre's_neighbours": [{"atoms": "Si6–O5", "group": "O(Si), which leaves", "length_ang": 1.664, "bond_order": 0.64, "charge": -1.02, "hydrogen_bonds_accepted": 0}, {"atoms": "Si6–O7", "group": "OH", "length_ang": 1.758, "bond_order": 0.55, "charge": -0.86, "hydrogen_bonds_accepted": 1, "angle_from_the_leaving_atom": 90}, {"atoms": "Si6–O8", "group": "OH", "length_ang": 1.679, "bond_order": 0.69, "charge": -0.86, "hydrogen_bonds_accepted": 1, "angle_from_the_leaving_atom": 119}, {"atoms": "Si6–O9", "group": "OH", "length_ang": 1.674, "bond_order": 0.7, "charge": -0.89, "hydrogen_bonds_accepted": 1, "angle_from_the_leaving_atom": 119}, {"atoms": "Si6–O14", "group": "O(P)", "length_ang": 1.857, "bond_order": 0.45, "charge": -0.98, "hydrogen_bonds_accepted": 0, "angle_from_the_leaving_atom": 90}]}, {"point": "saddle 3", "what": "Between the two ends of its descents, Si6–O5 breaks and H30 moves from O17 to O5.", "unstable_mode_per_cm": "277i", "that_mode_mostly_changes": ["O5–H30", "O17–H30"], "free_energy_at_25_C_kJ_per_mol": {"ωB97M-V": 72.0, "PBE0-D3(BJ)": 64.5, "r²SCAN-D4": 59.2, "LC-ωPBE-D3(BJ)": 67.3, "ωB97M-V in C-PCM": 74.5}, "energy_without_thermal_terms_by_ωB97M-V_kJ_per_mol": -4.2, "centre": "Si6", "centre's_charge": 1.89, "centre's_neighbours": [{"atoms": "Si6–O5", "group": "O(Si), which leaves", "length_ang": 1.901, "bond_order": 0.41, "charge": -0.95, "hydrogen_bonds_accepted": 1}, {"atoms": "Si6–O7", "group": "OH", "length_ang": 1.669, "bond_order": 0.7, "charge": -0.89, "hydrogen_bonds_accepted": 0, "angle_from_the_leaving_atom": 85}, {"atoms": "Si6–O8", "group": "OH", "length_ang": 1.662, "bond_order": 0.73, "charge": -0.91, "hydrogen_bonds_accepted": 0, "angle_from_the_leaving_atom": 88}, {"atoms": "Si6–O9", "group": "OH", "length_ang": 1.727, "bond_order": 0.6, "charge": -0.89, "hydrogen_bonds_accepted": 1, "angle_from_the_leaving_atom": 178}, {"atoms": "Si6–O13", "group": "O(P)", "length_ang": 1.693, "bond_order": 0.59, "charge": -0.97, "hydrogen_bonds_accepted": 0, "angle_from_the_leaving_atom": 87}], "other_changing_bonds": [{"atoms": "O5–H30", "length_ang": 1.278, "bond_order": 0.34}, {"atoms": "O17–H30", "length_ang": 1.146, "bond_order": 0.48}]}, {"point": "the products' complex", "molecules": "SiH₅PO₇ + SiH₃O₃F + 3 H₂O", "free_energy_at_25_C_kJ_per_mol": {"ωB97M-V": 18.8, "PBE0-D3(BJ)": 9.2, "r²SCAN-D4": 9.8, "LC-ωPBE-D3(BJ)": 17.9, "ωB97M-V in C-PCM": 16.0}, "energy_without_thermal_terms_by_ωB97M-V_kJ_per_mol": -59.0, "centre": "Si6", "centre's_charge": 1.96, "centre's_neighbours": [{"atoms": "Si6–O5", "group": "OH(Si), which leaves", "length_ang": 3.499, "bond_order": 0, "charge": -0.9, "hydrogen_bonds_accepted": 1}, {"atoms": "Si6–O7", "group": "OH", "length_ang": 1.622, "bond_order": 0.76, "charge": -0.91, "hydrogen_bonds_accepted": 1}, {"atoms": "Si6–O8", "group": "OH", "length_ang": 1.625, "bond_order": 0.77, "charge": -0.91, "hydrogen_bonds_accepted": 0}, {"atoms": "Si6–O9", "group": "OH", "length_ang": 1.62, "bond_order": 0.78, "charge": -0.93, "hydrogen_bonds_accepted": 0}, {"atoms": "Si6–O13", "group": "O(P)", "length_ang": 1.659, "bond_order": 0.64, "charge": -0.98, "hydrogen_bonds_accepted": 0}]}], "barrier": {"at_25_C_kJ_per_mol": {"ωB97M-V": 72.0, "PBE0-D3(BJ)": 70.0, "r²SCAN-D4": 65.8, "LC-ωPBE-D3(BJ)": 67.3, "ωB97M-V in C-PCM": 74.5}, "range_over_the_methods_kJ_per_mol": 8.7, "that_range_as_percent_of_ωB97M-V's_barrier": 12, "by_ωB97M-V_it_runs": "from the separate reactants to saddle 3", "its_parts_by_ωB97M-V_kJ_per_mol": {"energy_in_a_vacuum": -44.2, "the_continuum": 40.0, "zero_point_energy": 10.0, "thermal_enthalpy": -8.6, "minus_T_times_entropy": 74.7}, "the_same_rise_by_the_structures'_B3LYP-D4_kJ_per_mol": 60.2}, "rates": [{"celsius": 25, "barrier_by_ωB97M-V_kJ_per_mol": 72.0, "log10_of_the_rate_per_second_with_1_mol_per_L_of_etchant": {"ωB97M-V": 0.2, "PBE0-D3(BJ)": 0.5, "r²SCAN-D4": 1.3, "LC-ωPBE-D3(BJ)": 1.0, "ωB97M-V in C-PCM": -0.3}, "log10_of_the_dilute_rate_constant_from_the_separate_reactants_by_ωB97M-V_L_per_mol_s": 0.2}, {"celsius": 80, "barrier_by_ωB97M-V_kJ_per_mol": 85.4, "log10_of_the_rate_per_second_with_1_mol_per_L_of_etchant": {"ωB97M-V": 0.2, "PBE0-D3(BJ)": 1.3, "r²SCAN-D4": 2.1, "LC-ωPBE-D3(BJ)": 0.9, "ωB97M-V in C-PCM": -0.1}}, {"celsius": 160, "barrier_by_ωB97M-V_kJ_per_mol": 105.1, "log10_of_the_rate_per_second_with_1_mol_per_L_of_etchant": {"ωB97M-V": 0.3, "PBE0-D3(BJ)": 1.2, "r²SCAN-D4": 1.8, "LC-ωPBE-D3(BJ)": 0.8, "ωB97M-V in C-PCM": 0.0}}], "another_path": {"mechanism": "associative: the centre takes a new group, and the bond breaks afterwards", "points": ["the reactants' complex", "saddle 1", "intermediate 1", {"point": "saddle 4", "what": "Between the two ends of its descents, Si6–O5 breaks, H27 moves from O15 to O10, H29 moves from O9 to O15, H30 moves from O17 to O5 and H31 moves from O16 to O17.", "unstable_mode_per_cm": "525i", "that_mode_mostly_changes": ["O17–H30", "O5–H30"], "free_energy_at_25_C_kJ_per_mol": {"ωB97M-V": 82.7, "PBE0-D3(BJ)": 70.6, "r²SCAN-D4": 62.6, "LC-ωPBE-D3(BJ)": 74.7, "ωB97M-V in C-PCM": 88.4}, "energy_without_thermal_terms_by_ωB97M-V_kJ_per_mol": 7.7, "centre": "Si6", "centre's_charge": 1.89, "centre's_neighbours": [{"atoms": "Si6–O5", "group": "OH(Si), which leaves", "length_ang": 1.92, "bond_order": 0.39, "charge": -0.92, "hydrogen_bonds_accepted": 0}, {"atoms": "Si6–O7", "group": "OH", "length_ang": 1.664, "bond_order": 0.7, "charge": -0.89, "hydrogen_bonds_accepted": 0, "angle_from_the_leaving_atom": 84}, {"atoms": "Si6–O8", "group": "OH", "length_ang": 1.655, "bond_order": 0.75, "charge": -0.91, "hydrogen_bonds_accepted": 0, "angle_from_the_leaving_atom": 88}, {"atoms": "Si6–O9", "group": "OH", "length_ang": 1.747, "bond_order": 0.57, "charge": -0.84, "hydrogen_bonds_accepted": 1, "angle_from_the_leaving_atom": 179}, {"atoms": "Si6–O13", "group": "O(P)", "length_ang": 1.674, "bond_order": 0.62, "charge": -0.98, "hydrogen_bonds_accepted": 0, "angle_from_the_leaving_atom": 88}], "other_changing_bonds": [{"atoms": "O5–H30", "length_ang": 1.182, "bond_order": 0.44}, {"atoms": "O9–H29", "length_ang": 1.436, "bond_order": 0.24}, {"atoms": "O10–H27", "length_ang": 1.402, "bond_order": 0.26}, {"atoms": "O15–H27", "length_ang": 1.073, "bond_order": 0.57}, {"atoms": "O15–H29", "length_ang": 1.06, "bond_order": 0.59}, {"atoms": "O16–H31", "length_ang": 1.596, "bond_order": 0.16}, {"atoms": "O17–H30", "length_ang": 1.237, "bond_order": 0.39}]}, "the products' complex"], "barrier_at_25_C_kJ_per_mol": {"ωB97M-V": 82.7, "PBE0-D3(BJ)": 76.1, "r²SCAN-D4": 69.2, "LC-ωPBE-D3(BJ)": 74.7, "ωB97M-V in C-PCM": 88.4}}, "net_reaction": {"about": "That bond's reaction with the neutral reagent, between separate molecules in the continuum with no explicit water, each at 1 mol/L but for water, which is pure. Against eight measured equilibria, ωB97M-V's net reactions are 28 kJ/mol (109%) too favourable for the four in which HF replaces a borate's OH, and 6 (47%) off on average for the rest.", "smiles": "O=P(O)(O)O + O[Si](O)(O)O[Si](O)(O)F >> O=P(O)(O)O[Si](O)(O)O + O[Si](O)(O)F", "free_energy_at_25_C_kJ_per_mol": {"ωB97M-V": 9.3, "PBE0-D3(BJ)": 9.2, "r²SCAN-D4": 9.9, "LC-ωPBE-D3(BJ)": 9.2, "CCSD(T)": 9.6, "ωB97M-V in C-PCM": 8.5}, "energy_without_thermal_terms_by_ωB97M-V_kJ_per_mol": 8.3}, "other_saddles_or_held_points": {"about": "These are the structures' own B3LYP-D4 energies, with no thermal terms, above the reactants' complex. None is on the paths above.", "list": [{"between": ["the reactants' complex", "intermediate 2"], "is_a_saddle": true, "energy_kJ_per_mol": 56.2, "changing_bonds_ang": ["Si–O 2.29"]}, {"between": ["the products' complex", "an adduct"], "is_a_saddle": true, "energy_kJ_per_mol": 70.6, "changing_bonds_ang": ["O–Si 2.15"]}, {"between": ["intermediate 2", "an adduct"], "is_a_saddle": true, "energy_kJ_per_mol": 81.2, "changing_bonds_ang": ["O–Si 1.89", "O–H 1.18", "O–H 1.24"]}]}, "starts_in_the_search": 9801, "series": ["Si(OH)₃ bound to another Si through O, in which what changes is the group that leaves", "Si(OH)₃–OSi(OH)₂F with each etchant"], "structures_ang": {"the separate cluster": ["O -1.373 -2.008 1.056", "Si -1.193 -0.834 -0.059", "O -0.459 -1.336 -1.431", "O -2.723 -0.322 -0.278", "O -0.245 0.373 0.488", "Si 1.176 1.127 0.499", "O 1.483 1.993 -0.837", "O 2.341 0.025 0.709", "F 1.125 2.130 1.755", "H -0.593 -2.498 1.358", "H -0.848 -2.066 -1.935", "H -2.898 0.391 -0.910", "H 0.929 2.752 -1.075", "H 3.277 0.275 0.660"], "the reactants' complex": ["O 1.813 -1.103 2.814", "Si 1.152 0.358 2.578", "O 2.031 1.363 1.662", "F 1.130 1.028 4.036", "O -0.367 0.267 2.030", "Si -1.635 -0.600 1.478", "O -1.125 -1.656 0.331", "O -2.190 -1.435 2.763", "O -2.786 0.396 0.913", "O 1.739 0.495 -3.264", "P 1.181 0.042 -1.855", "O 2.235 -0.966 -1.302", "O 1.326 1.332 -0.990", "O -0.206 -0.508 -1.923", "O -0.482 3.068 -1.072", "O 1.438 -2.588 0.563", "O -2.338 1.189 -1.631", "H 1.786 -1.742 2.061", "H 1.854 1.376 0.694", "H -0.853 -1.274 -0.545", "H -2.979 -1.989 2.659", "H -2.712 0.718 -0.023", "H 1.659 -0.166 -3.974", "H 1.930 -1.619 -0.583", "H 0.580 2.069 -1.061", "H -0.347 3.722 -1.776", "H -1.279 2.542 -1.337", "H 0.455 -2.516 0.513", "H 1.661 -3.527 0.467", "H -1.646 0.543 -1.912", "H -3.025 1.179 -2.315"], "saddle 1": ["O -2.188 0.474 -0.845", "Si -1.632 -1.030 -0.543", "O -1.318 -1.906 -1.857", "F -2.859 -1.752 0.200", "O -0.407 -0.997 0.510", "Si 0.886 -0.164 1.063", "O 0.422 -0.264 2.708", "O 2.317 -1.002 1.124", "O 0.942 1.473 0.974", "O 2.889 -0.126 -3.141", "P 2.052 -0.939 -2.049", "O 1.121 -1.822 -2.816", "O 3.137 -1.778 -1.245", "O 1.409 0.035 -1.070", "O -2.835 1.793 1.475", "O -0.375 1.838 -2.206", "O -1.996 0.232 3.240", "H -1.596 1.057 -1.408", "H -0.392 -1.900 -2.248", "H 0.983 0.202 3.348", "H 2.502 -1.462 1.958", "H 1.270 1.835 0.139", "H 3.550 0.482 -2.768", "H -0.436 1.732 -3.167", "H 3.018 -1.619 -0.267", "H -2.354 2.635 1.520", "H -2.618 1.407 0.589", "H 0.372 1.258 -1.927", "H -2.511 -0.593 3.184", "H -2.355 0.895 2.493", "H -0.999 0.004 3.033"], "intermediate 1": ["O -2.546 -1.162 -1.375", "Si -2.450 -0.864 0.213", "O -1.899 -2.124 1.089", "F -3.949 -0.606 0.714", "O -1.604 0.466 0.554", "Si -0.112 1.146 0.670", "O -0.494 1.311 2.566", "O 1.173 0.146 1.024", "O 0.021 2.786 0.701", "O 1.190 0.625 -3.352", "P 0.870 -0.037 -1.979", "O 0.008 -1.242 -2.178", "O 2.275 -0.406 -1.340", "O 0.244 1.040 -1.059", "O 2.497 2.855 -3.266", "O 0.106 -3.246 -0.248", "O -1.060 -1.034 3.544", "H -1.667 -1.194 -1.837", "H -1.135 -2.628 0.676", "H 0.151 1.781 3.121", "H 1.345 -0.105 1.942", "H 0.294 3.182 -0.140", "H 1.717 1.497 -3.314", "H -0.730 0.436 3.028", "H 2.203 -0.357 -0.352", "H 2.146 3.415 -2.555", "H 3.430 2.715 -3.033", "H 0.194 -2.600 -0.987", "H -1.372 -1.553 2.768", "H -1.796 -1.048 4.175", "H 0.950 -3.197 0.228"], "saddle 2": ["O 0.934 -0.497 -2.189", "Si -0.684 -0.448 -2.124", "O -1.279 -1.953 -1.905", "F -1.248 0.123 -3.517", "O -1.271 0.469 -0.958", "Si -1.108 1.230 0.507", "O 0.105 0.678 1.529", "O -2.095 2.499 0.901", "O -2.322 0.091 1.189", "O 2.334 1.740 0.719", "P 1.607 2.439 -0.501", "O 2.085 3.950 -0.489", "O 2.006 1.865 -1.818", "O 0.103 2.411 -0.189", "O 2.154 -1.797 0.005", "O -2.005 -2.264 0.739", "O 0.327 -2.794 1.749", "H 1.417 0.383 -2.131", "H -0.983 -2.698 -2.451", "H -0.089 -0.111 2.057", "H -1.721 3.370 0.703", "H -2.630 0.266 2.092", "H 1.658 1.214 1.240", "H 1.881 4.442 0.326", "H 1.760 -1.383 -0.793", "H 0.484 -2.363 2.603", "H 2.727 -2.502 -0.334", "H -1.848 -2.314 -0.235", "H -2.190 -1.135 0.983", "H 1.003 -2.413 1.128", "H -1.110 -2.496 1.164"], "intermediate 2": ["O -2.041 0.464 -1.322", "Si -1.335 -0.974 -0.989", "O -0.920 -1.828 -2.289", "F -2.449 -1.890 -0.254", "O -0.183 -0.705 0.091", "Si 1.159 0.221 0.426", "O 0.768 0.150 2.138", "O 2.642 -0.542 0.621", "O 1.007 1.888 0.407", "O 3.026 0.566 -3.428", "P 2.301 -0.469 -2.465", "O 1.451 -1.336 -3.328", "O 3.451 -1.272 -1.733", "O 1.550 0.321 -1.386", "O -1.781 2.398 0.732", "O -3.196 -1.259 2.440", "O -1.606 0.766 2.724", "H -2.678 0.537 -2.050", "H -0.037 -1.659 -2.731", "H 1.350 0.671 2.711", "H 2.822 -0.898 1.503", "H 1.241 2.291 -0.443", "H 3.645 1.175 -2.987", "H -3.028 -1.651 1.563", "H 3.368 -1.138 -0.742", "H -2.054 1.839 -0.026", "H -0.805 2.449 0.626", "H -3.009 -1.969 3.076", "H -2.221 -0.039 2.616", "H -1.813 1.431 1.973", "H -0.623 0.463 2.527"], "saddle 3": ["O 0.572 3.918 -0.407", "Si -0.466 2.689 -0.149", "O -1.309 2.282 -1.468", "F -1.497 3.339 0.909", "O 0.160 1.392 0.617", "Si 1.543 0.259 -0.032", "O 1.665 1.378 -1.265", "O 2.297 0.430 1.440", "O 2.752 -0.817 -0.634", "O -0.293 -2.534 -1.992", "P -0.827 -1.425 -1.035", "O -1.788 -2.205 -0.059", "O 0.374 -0.959 -0.163", "O -1.518 -0.326 -1.763", "O -3.195 -0.603 1.545", "O 2.135 -3.182 -1.643", "O -1.038 0.530 2.539", "H 1.345 3.685 -0.946", "H -1.418 1.301 -1.623", "H 2.288 1.144 -1.968", "H 1.897 1.081 2.034", "H 3.670 -0.544 -0.495", "H 0.682 -2.853 -1.839", "H -2.351 -1.622 0.526", "H -3.778 -1.053 2.178", "H -0.506 -0.158 2.975", "H -3.760 0.030 1.069", "H 2.248 -3.866 -0.965", "H 2.460 -2.331 -1.228", "H -0.463 0.930 1.632", "H -1.882 0.089 2.210"], "the products' complex": ["O 0.034 3.244 -0.439", "Si -1.449 2.762 -0.001", "O -2.230 1.803 -1.046", "F -2.316 4.113 0.057", "O -1.370 2.091 1.487", "Si 1.556 0.215 1.087", "O 1.719 1.127 -0.245", "O 2.984 -0.470 1.448", "O 1.031 1.123 2.322", "O -0.249 -2.930 -0.625", "P -0.702 -1.526 -0.112", "O -1.874 -1.916 0.844", "O 0.462 -1.001 0.808", "O -1.044 -0.554 -1.181", "O -3.087 0.083 2.043", "O 1.892 -2.805 -2.118", "O 2.109 -0.047 -2.543", "H 0.739 2.549 -0.435", "H -1.851 0.885 -1.141", "H 1.885 0.686 -1.138", "H 3.052 -1.102 2.180", "H 0.152 1.552 2.184", "H 0.573 -2.922 -1.215", "H -2.354 -1.152 1.295", "H -3.206 -0.079 2.993", "H 2.068 -1.024 -2.426", "H -3.981 0.242 1.694", "H 1.825 -3.311 -2.945", "H 2.673 -3.163 -1.663", "H -2.038 1.397 1.729", "H 2.993 0.130 -2.901"], "saddle 4": ["O 0.395 3.760 -0.680", "Si -0.556 2.570 -0.117", "O -1.546 1.960 -1.238", "F -1.442 3.327 0.996", "O 0.223 1.391 0.722", "Si 1.519 0.175 -0.005", "O 1.469 1.178 -1.331", "O 2.462 0.465 1.324", "O 2.669 -0.959 -0.672", "O -0.539 -2.423 -1.773", "P -0.923 -1.638 -0.542", "O -1.413 -2.719 0.531", "O 0.369 -1.036 0.121", "O -1.987 -0.587 -0.724", "O 1.874 -2.774 -2.178", "O -3.160 0.086 1.645", "O -0.865 0.621 2.739", "H 1.095 3.468 -1.286", "H -1.755 0.987 -1.131", "H 1.994 0.897 -2.094", "H 2.147 1.164 1.914", "H 3.585 -0.657 -0.759", "H -2.836 -0.178 0.747", "H -1.798 -2.333 1.337", "H 2.086 -2.575 -3.106", "H -0.432 -0.181 3.076", "H 0.814 -2.667 -2.048", "H -3.678 -0.667 1.969", "H 2.291 -2.009 -1.576", "H -0.278 1.011 1.722", "H -1.787 0.343 2.418"]}, "run_times": ["search by a learned potential (OrbMol-v2) plus a model of solvation (31 atoms): 768 s on 32 vCPUs (AMD EPYC).", "convergence of saddles, with the descents to their ends, by B3LYP-D4 in C-PCM water, in PySCF, 7 runs (31 atoms): 416 to 1,801 s each on 16 vCPUs (AMD EPYC, Intel Xeon).", "relaxation of the lowest candidates by B3LYP-D4 in C-PCM water, in PySCF, 4 runs (31 atoms): 181 to 801 s each on 16 vCPUs (AMD EPYC, Intel Xeon).", "vibrations by B3LYP-D4 in C-PCM water, in PySCF, 8 runs (31 atoms): 840 to 1,536 s each on 32 vCPUs (AMD EPYC, Intel Xeon).", "def2-TZVPD single points in PySCF, in four functionals in SMD water, and in ωB97M-V also in C-PCM and a vacuum, 11 runs (31 atoms): 839 to 1,448 s each on 8 vCPUs (AMD EPYC, Intel Xeon).", "search by a learned potential (OrbMol-v2) plus a model of solvation, 3 runs (14 to 17 atoms): 110 to 428 s each on 16 vCPUs (AMD EPYC, Intel Xeon).", "relaxation of the lowest candidates by B3LYP-D4 in C-PCM water, in PySCF, 2 runs (14 atoms): 173 to 283 s each on 8 vCPUs (AMD EPYC, Intel Xeon).", "vibrations by B3LYP-D4 in C-PCM water, in PySCF, 3 runs (14 to 17 atoms): 184 to 212 s each on 16 vCPUs (AMD EPYC).", "relaxation of the lowest candidates by B3LYP-D4 in C-PCM water, in PySCF, 3 runs (8 to 17 atoms): 61 to 276 s each on 4 vCPUs (AMD EPYC).", "search by a learned potential (OrbMol-v2) plus a model of solvation, 2 runs (8 atoms): 142 to 161 s each on 4 vCPUs (AMD EPYC).", "vibrations by B3LYP-D4 in C-PCM water, in PySCF, 2 runs (8 atoms): 67 to 79 s each on 4 vCPUs (AMD EPYC).", "def2-TZVPD single points in PySCF, in four functionals in SMD water, and in ωB97M-V also in C-PCM and a vacuum, 5 runs (8 to 17 atoms): 111 to 249 s each on 4 vCPUs (AMD EPYC)."]}